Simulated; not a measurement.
{"formula": "Pt4Cu7Au", "space_group": "P-3m1", "property": "electric field gradients and quadrupole couplings", "method": {"name": "r²SCAN", "program": "dft", "known_error": "These runs use's own PAW data, which differ from the ground state's."}, "notes": ["The gradients are for atoms at rest. Vzz is the tensor's principal value of largest size. A coupling is the size of eQVzz/h, for the isotope's tabulated quadrupole moment Q (Stone, IAEA, INDC(NDS)-0833, 2021). A site's number counts its element's sites in the structure's order.", "Spin–orbit coupling is left out, which can move the gradients at and beside Pt and Au. In our tests it moved some heavy elements' by next to nothing, and Bi's in Bi₂Se₃ by over half."], "caution": "Some of these results are doubtful; see the notes after them.", "structure": {"cell": {"a": 2.716, "c": 25.384}, "sites": [["Pt", "2d", "1/3", "2/3", 0.0838], ["Pt", "2d", "1/3", "2/3", 0.3286], ["Cu", "1a", 0, 0, 0], ["Cu", "2c", 0, 0, 0.2442], ["Cu", "2d", "1/3", "2/3", 0.5877], ["Cu", "2d", "1/3", "2/3", 0.8319], ["Au", "1b", 0, 0, 0.5]], "relaxed_in": "r²SCAN", "starting_structure": "a calculated one from the Alexandria database"}, "values": {"sites": {"Pt1": {"Vzz_1e21_V_per_m2": 3.87, "asymmetry": 0.0}, "Pt2": {"Vzz_1e21_V_per_m2": null}, "Cu1": {"Vzz_1e21_V_per_m2": -2.54, "asymmetry": 0.0, "isotope": "63Cu", "quadrupole_coupling_size_MHz": 13.5, "highest_NQR_line_MHz": 6.76}, "Cu2": {"Vzz_1e21_V_per_m2": -2.23, "asymmetry": 0.0, "isotope": "63Cu", "quadrupole_coupling_size_MHz": 11.9, "highest_NQR_line_MHz": 5.94}, "Cu3": {"Vzz_1e21_V_per_m2": -2.25, "asymmetry": 0.0, "isotope": "63Cu", "quadrupole_coupling_size_MHz": 12.0, "highest_NQR_line_MHz": 5.99}, "Cu4": {"Vzz_1e21_V_per_m2": -2.01, "asymmetry": 0.0, "isotope": "63Cu", "quadrupole_coupling_size_MHz": 10.7, "highest_NQR_line_MHz": 5.33}, "Au": {"Vzz_1e21_V_per_m2": 9.4, "asymmetry": 0.0, "Vzz_axis": "along c", "isotope": "197Au", "quadrupole_coupling_size_MHz": 124, "highest_NQR_line_MHz": 62.1}}}, "ground_state": {"method": "r²SCAN", "program": "dft", "energy_above_hull_meV_per_atom": 54, "magnetic_order": "none"}, "notes_on_the_results": {"notes": ["In 10²¹ V/m², Vzz comes out as +4.51 (asymmetry 0.00) at Pt2. That isn't given as a value, since it changes much with the k-points.", "At Au, a coarser mesh of k-points changes the gradient by 7%.", "By Löwdin's projections in the DFT code, Au's d orbitals hold 9.73 electrons, and dxy + dx²−y² − (dxz + dyz)/2 − dz² is −0.03, with z along the axis of Vzz. These counts move charge from anions to cations, so they compare only between sites with like neighbours, and to about 0.03 electron. A positive imbalance makes Vzz more positive, but uneven p orbitals, which aren't counted, often outweigh it.", "The gradient at Pt1 is what is left of large parts that cancel.", "The gradient at Au is less sure than the known error says. Those of linear gold(I) were 11 to 38% too small, and those of square-planar gold(III) up to 1.9 mm/s off, most of all where the measured one is near zero.", "At Pt1, Cu1, Cu2, Cu3 and Cu4, a coarser mesh of k-points may change the gradient by up to a quarter, or by 0.04 × 10²¹ V/m² where it is small.", "We haven't compared a gradient at Pt1 with measurement, so the known error doesn't cover it."]}, "run_times": {"this_property": ["r²SCAN single point with electric field gradients (12 atoms, 1,152 k-points): 33 s on 4 vCPUs (Intel Xeon).", "r²SCAN single point with electric field gradients on a coarser k-mesh as a check (12 atoms, 648 k-points): 82 s on 4 vCPUs (Intel Xeon).", "r²SCAN single point (12 atoms, 648 k-points): 81 s on 4 vCPUs (Intel Xeon).", "Together these used 13 vCPU-minutes."]}}